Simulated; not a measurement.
{"formula": "Cu2FeSiS4", "space_group": "Pmn2_1", "property": "Bader charges", "method": {"name": "r²SCAN, with Bader's analysis of the density", "program": "our DFT code", "known_error": "In our tests on over 100 crystals, our DFT code's and VASP's mean charges of an element differed by 0.01 e in the median, and by about 0.3 e at most, in perchlorates, where our DFT code's match a calculation with all the electrons."}, "notes": ["A Bader charge is not an oxidation state: in a salt it's usually smaller, and in an alloy it also counts how the atoms share the space.", "Our own script averages the atoms' charges, and gives any maximum of the density on a bond between two like atoms of a non-metal or metalloid to those atoms.", "The remaining notes are on the crystal's structure and ground state.", "r²SCAN can choose the wrong magnetic order, or give one to a crystal that really has none."], "caution": "The crystal's structure or ground state is in some doubt; see the notes after the results.", "structure": {"cell": {"a": 7.388, "b": 6.343, "c": 6.106}, "sites": [["Cu", "4b", 0.2483, 0.1737, 0], ["Fe", "2a", 0, 0.3442, 0.4879], ["Si", "2a", 0, 0.6707, 0.9896], ["S", "2a", 0, 0.3523, 0.8717], ["S", "2a", 0, 0.6789, 0.3422], ["S", "4b", 0.2372, 0.832, 0.8726]], "relaxed_in": "r²SCAN", "starting_structure": "a calculated one from the Materials Project"}, "values": {"mean_charges_e": {"Cu": 0.55, "Fe": 1.06, "Si": 2.61, "S": -1.19}, "mean_basin_volumes_Å3": {"Cu": 13.5, "Fe": 13.1, "Si": 6.1, "S": 24.2}}, "ground_state": {"method": "r²SCAN", "program": "our DFT code", "energy_above_hull_meV_per_atom": 0, "magnetic_order": "antiferromagnetic"}, "notes_on_the_results": {"notes": ["The remaining notes are on the crystal's structure and ground state.", "Without a U, the gap in r²SCAN of a compound with moments on an open d shell can be several times too narrow."]}, "run_times": {"this_property": ["Our DFT code, r²SCAN single point with Bader charges (32 atoms, 75 k-points, spin-polarised): 63 s on 16 vCPUs (AMD EPYC)."]}}